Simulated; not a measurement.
{"step": "Al(CH3CH(CH2)CH3)F* → AlF* + CH3CH(CH2)CH3*", "abbreviations": {"CH3CH(CH2)CH3": "isobutyl, C4H9"}, "face": "CoAl(110)", "about": "Part of a network of reactions for the thermal atomic layer deposition of CoAl on itself. The slab was cut from the crystal at rev-vdW-DF2's lattice (a = 2.839 Å), and is 6.2 Å thick, with its lowest 50% of atoms held and Al and Co outermost. It's the face that NiAl and RhAl have lowest in rev-vdW-DF2, and its surface energy is 5% above that of CoAl's own lowest, (210), at the middle of the film's range of chemical potentials. In rev-vdW-DF2's tests of this slab with Cl, CO and an adatom, a finer k-mesh than the energies' moved an energy of adsorption by up to 0.02 eV (0.8%), a wider cell (where the site was the same) by 0.006 eV (0.3%), and more held layers by 0.04 eV (1.9%), where the percentages are of those energies' mean size. The clean slab has no moment in rev-vdW-DF2, but r²SCAN+rVV10 has a magnetic state that is 41 meV an atom lower, which isn't used.", "method": "Plane-wave PAW DFT in our DFT code. rev-vdW-DF2 made the structures and vibrations, from starts that learned potentials proposed, and r²SCAN+rVV10, optB88-vdW and RPBE are single points on those structures. optB88-vdW is close kin to rev-vdW-DF2, so their agreement shows little, and RPBE has no dispersion, so it binds large fragments too weakly. A star marks what is adsorbed. Each fragment is alone in its cell on a clean face, where a film that grows is crowded and rough. Energies are electronic, with no zero-point energy unless they say so. The slab is Al32Co32, with its lowest 32 atoms held, in a cell of 0.91 nm² by 25 Å, with a dipole correction. Its k-mesh is 2×2 shifted for structures and 3×3 shifted for energies, which are extrapolated from a Gaussian smearing of 0.2 eV. Each energy had a search for lower electronic states. rev-vdW-DF2's also tested for a magnet, and the other methods have spin only where it found one. Wavenumbers are with the slab held still, so by the reduced mass the stretch of a bond to one of its atoms is too low, by up to about half where that atom is much the lighter. Reactants and products are each at their lowest found, and apart, from runs that aren't among those timed here. Atoms count as bonded within 1.22 times the sum of their covalent radii plus 0.1 Å, and hollows of different stacking aren't told apart.", "search": "The learned potential PET-MAD began 18 scans and 40 guesses with the bonds half made, and refined the lowest, which it also tried at 24 other places. Another learned potential climbed from 32 copies of the lowest tops. DFT tried 3 of the lowest paths, and a lower one may exist. Moves between sites and conformers are taken to be faster than the step. One calculator jumped between all these structures, which is the likely cause of any warning on its trajectory's energy.", "known_errors": ["Against 15 barriers of small molecules on Ru, Rh, Ir and NiAl, derived from measurements (three are those of functionals that match molecular beams, one of them RPBE), the mean absolute error was 0.41 eV (46% of the mean size) in rev-vdW-DF2, 0.50 (55%) in r²SCAN+rVV10, 0.35 (39%) in optB88-vdW and 0.16 (18%) in RPBE. On average rev-vdW-DF2 put the 7 from the gas 0.56 eV (77%) too low, the 5 splittings on the surface 0.29 eV (31%) too low and the 3 recombinations 0.28 eV (22%) too high. In rev-vdW-DF2, 29 differences between them of over 0.2 eV (0.87 on average) were 58% off, and 86% had the right sign. So rev-vdW-DF2 missed our pass mark (0.2 eV and 25%, with differences under 50% off and 85% right in sign). RPBE met it. Trends between faces are barely tested. No measured case had a halogen, a precursor or a large ligand, or was on Mo or a silicide.", "In all 26 whole reactions that were checked against tabulated enthalpies (of metal halides, carbonyls and RuO₄), all four methods put the way from the gaseous precursor to the film too far uphill, by a mean 1.6 to 1.9 eV a molecule (47% to 57% of the mean size). Their spread doesn't show this error, and how it's shared among the steps is unknown.", "A random 162 steps were searched again on PET-MAD alone, about three times as hard and from another seed. In rev-vdW-DF2 its top was over 0.1 eV lower (about 14% of a typical barrier) in 24, and that much higher in 11. Only 10 of the lower ones were converged saddles that lead to the products, and those were at most 0.5 eV lower.", "As a test of the program alone, VASP made r²SCAN+rVV10 single points on the same structures for 1099 steps of smaller fragments without spin. Its barriers differed from our DFT code's by a mean 0.004 eV (0.6% of their mean size), and by at most 0.03."], "outcome": "The top is a saddle that was converged on DFT's forces, with a negative curvature along its mode. DFT relaxations from its two sides gave the structures before and after it. Those could stop at 0.05 eV/Å, so either may be a shelf and no true minimum.", "top_above_the_reactants_eV": {"rev-vdW-DF2": 0.27, "r²SCAN+rVV10": 0.11, "optB88-vdW": 0.38, "RPBE": 0.52, "range": "0.41 eV, 128% of their mean size (0.27 eV without RPBE)"}, "reaction_energy_eV": {"rev-vdW-DF2": -0.27, "r²SCAN+rVV10": -0.49, "optB88-vdW": -0.1, "RPBE": 0.0, "range": "0.49 eV, 228% of their mean size (0.39 eV without RPBE)", "signs": "too near zero to tell"}, "rates": {"about": "By transition-state theory, at kT/h over the highest in free energy of the top and the two sides, with no tunnelling, diffusion or count of equivalent paths. Where two fragments meet, a constant is per site, and is to be multiplied by both coverages. The adsorbate's atoms vibrate harmonically on a rigid slab, with imaginary modes and those under 50 cm⁻¹ raised to that, which understates the entropy of what is loosely bound.", "°C": [200, 300, 400], "forward": {"rev-vdW-DF2_zero_point_change_to_the_top_eV": -0.03, "rev-vdW-DF2_prefactor_over_the_top_at_300_°C_per_s": "9.1e+11", "log10_rate_constant_per_s": {"rev-vdW-DF2": [9.4, 9.9, 10.2], "r²SCAN+rVV10": [11.1, 11.2, 11.3], "optB88-vdW": [8.2, 8.9, 9.3], "RPBE": [6.7, 7.7, 8.3], "range": [4.4, 3.5, 3.0], "range_without_RPBE": [2.9, 2.3, 2.0]}}, "backward": {"rev-vdW-DF2_zero_point_change_to_the_top_eV": 0.03, "rev-vdW-DF2_prefactor_over_the_top_at_300_°C_per_s": "1.1e+12", "log10_rate_constant_per_s": {"rev-vdW-DF2": [5.9, 7.0, 7.7], "r²SCAN+rVV10": [5.3, 6.4, 7.3], "optB88-vdW": [6.6, 7.6, 8.2], "RPBE": [6.2, 7.2, 7.9], "range": [1.3, 1.2, 0.9], "range_without_RPBE": [1.3, 1.2, 0.9]}}}, "in_rev-vdW-DF2": {"apart": {"Al(CH3CH(CH2)CH3)F*": "Al to 2 Al and 2 Co; F to 1 Al", "AlF*": "Al to 2 Al and 2 Co", "CH3CH(CH2)CH3*": "C to 1 Al and 2 Co"}, "along_the_path": {"before": {"eV_against_the_top_on_the_structures_mesh": -0.04, "parting_Al1–C2_Å": 2.15, "bonded": "Al to 2 Al and 2 Co; C to 1 Co"}, "top": {"eV_against_the_top_on_the_structures_mesh": 0.0, "parting_Al1–C2_Å": 2.43, "bonded": "Al to 2 Al and 2 Co; C to 1 Co"}, "after": {"eV_against_the_top_on_the_structures_mesh": -0.3, "parting_Al1–C2_Å": 3.28, "bonded": "Al to 2 Al and 2 Co; C to 1 Al and 2 Co; H to 1 Co"}}, "at_the_top": {"bonds_to_the_slab_Å": {"Al1–Co(s)": [2.31, 2.37], "Al1–Al(s)": [2.73, 2.85], "C2–Co(s)": [2.17]}, "own_bonds_Å": {"Al1–C2": 2.43, "C2–C5": 1.55, "C5–C7": 1.53, "C5–C11": 1.53, "Al1–F15": 1.67}, "bader_charge_e": 0.47, "bader_charges_e": {"Al1": 1.79, "C2": -0.42, "C5": 0.07, "C7": 0.02, "C11": -0.01, "F15": -0.88}, "work_function_eV": {"clean": 5.0, "with_it": 4.77}, "d_band_centre_of_the_bonded_atoms_when_clean_eV": -0.72, "largest_move_of_a_slab_atom_Å": 0.27, "wavenumbers_cm-1": "88i 55 56 72 128 138 163 180 195 216 246 267 292 364 395 502 580 792 796 881 903 939 991 1050 1129 1154 1181 1260 1323 1345 1357 1369 1419 1434 1444 1450 2659 2751 2853 2863 2928 2973 2994 3002 3020", "structure_Å": "Al1 0.00 0.00 1.78; C2 -1.16 -2.11 2.07; H3 -1.62 -1.40 2.78; H4 -2.04 -2.76 1.85; C5 -0.18 -3.02 2.87; H6 0.25 -3.78 2.17; C7 -0.95 -3.80 3.94; H8 -0.28 -4.48 4.48; H9 -1.40 -3.11 4.67; H10 -1.76 -4.40 3.49; C11 1.01 -2.29 3.48; H12 1.61 -1.75 2.72; H13 1.71 -3.01 3.93; H14 0.70 -1.58 4.25; F15 -0.20 0.50 3.36; Al(s) -1.70 1.03 -0.10; Al(s) 1.69 -1.35 -0.08; Co(s) -0.84 -1.39 0.06; Co(s) 0.80 0.97 -0.15"}}, "run_times": ["a search for a fragment's poses with the learned potential PET-MAD (79 atoms): 604 s on 16 vCPUs (AMD EPYC).", "a search for a step's saddles with the learned potential PET-MAD (79 atoms): 1,539 s on 16 vCPUs (Intel Xeon).", "rev-vdW-DF2 search for a saddle and its ends in our DFT code, with the learned potential PET-MAD choosing the steps, 3 runs (79 atoms): 159 to 541 s each on 16 vCPUs (AMD EPYC, Intel Xeon).", "rev-vdW-DF2 relaxation of a slab in our DFT code (64 atoms): 17 s on 16 vCPUs (AMD EPYC).", "rev-vdW-DF2 single point on a slab in our DFT code, with a search for lower electronic states, 3 runs (64 to 79 atoms): 11 to 362 s each on 16 vCPUs (AMD EPYC).", "r²SCAN+rVV10 single point on a slab in our DFT code, with a search for lower electronic states, 2 runs (64 to 79 atoms): 66 to 253 s each on 16 vCPUs (AMD EPYC, Intel Xeon).", "optB88-vdW single point on a slab in our DFT code, with a search for lower electronic states, 2 runs (64 to 79 atoms): 23 to 80 s each on 16 vCPUs (AMD EPYC, Intel Xeon).", "RPBE single point on a slab in our DFT code, with a search for lower electronic states, 2 runs (64 to 79 atoms): 18 to 37 s each on 16 vCPUs (AMD EPYC).", "searches for saddles and their ends with a learned potential, and not DFT (79 atoms): 26 s on one shared H100.", "rev-vdW-DF2 force constants of an adsorbate by finite differences in our DFT code, 3 runs (79 atoms): 319 to 545 s each on 16 vCPUs (AMD EPYC, Intel Xeon)."]}